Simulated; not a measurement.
{"material": "amorphous B₀.₈P₀.₂O₁.₇ on monolayer WS₂", "family": "amorphous insulators on monolayer channels", "design": {"channel": "WS2", "host": "B", "guest": "P", "share": 0.2, "nitrogen": 0}, "what": "one cell of amorphous B₀.₈P₀.₂O₁.₇", "formula": "B37O78P9", "method": "Quenched from the melt with the learned potential PET-MAD, which also gave the vibrations, and relaxed with its cell in r²SCAN (our DFT code). The gap with vibrations is from one snapshot, so its difference from the gap at rest is noisy. A gap is at Γ. It passes over one filled level for every 20 anions, and up to as many empty ones that are spread over fewer than ten atoms. The optical permittivity is from r²SCAN in VASP.", "check_against_measurements": {"summary": "This method failed its check, against 20 barriers for holes by photoemission on MoS₂ and WS₂ of one or more layers. A change of insulator was 1.31 eV off (root mean square), where 0.5 was allowed and predicting no change gives 1.28. The values were 1.0 eV off, and the worst, one each of TiO₂ and ZnO, 2.5 eV. Three changes of channel on silica were 0.95 eV off, against 0.57. Six conduction edges by internal photoemission were from 0.4 eV too low to 1.4 eV too high. These figures are from before hydrogen was tethered to the anions in the melt. The channel's gap, which the barrier for electrons subtracts, is unchecked, as are the density, the permittivity and the bonds.", "properties": {}}, "caveats": ["By our own rule, a cell is partly crystallised if its cations' strongest Bragg peak is over half a perfect crystal's. Glassy ones have 0.15 to 0.4 of it, and some lie between.", "The hybrid's gaps of these glasses can miss those of real films by about 2 eV either way. Silica's is 9.9 eV against a measured 8.9 (Afanas'ev and Stesmans, 2000)."], "quench_ps": 14.4, "partly_crystallised": false, "density_g_cm3": 1.96, "optical_permittivity_zz": 2.139, "gap_ev": {"r2scan": 6.121, "hse06": 7.212, "dielectric_dependent_pbe0": 10.173, "dielectric_dependent_pbe0_with_vibrations": 9.417}, "cations": {"B": {"anions_around": 3.081, "median_bond_angstrom": 1.37}, "P": {"anions_around": 4.0, "median_bond_angstrom": 1.549}}, "largest_force_left_ev_angstrom": 0.041, "structure_from_learned_potential": {"lattice_angstrom": [[12.164, 0.0, 0.0], [0.0, 12.164, 0.0], [0.0, 0.0, 12.164]], "sites_fractional": [["O", 0.4371, 0.8763, 0.4675], ["O", 0.0941, 0.0282, 0.8801], ["O", 0.4895, 0.2978, 0.7829], ["O", 0.6847, 0.5917, 0.1682], ["B", 0.861, 0.1605, 0.3468], ["O", 0.4736, 0.4034, 0.4182], ["B", 0.4673, 0.5618, 0.7774], ["O", 0.4366, 0.0309, 0.9118], ["B", 0.5626, 0.3795, 0.742], ["O", 0.418, 0.8552, 0.8344], ["O", 0.6627, 0.8575, 0.8483], ["O", 0.8053, 0.1385, 0.8378], ["B", 0.7638, 0.6255, 0.0937], ["O", 0.8485, 0.1598, 0.4553], ["B", 0.3694, 0.0975, 0.8513], ["O", 0.4225, 0.9899, 0.6264], ["B", 0.7663, 0.3923, 0.7849], ["B", 0.464, 0.9223, 0.9106], ["B", 0.3192, 0.001, 0.6711], ["B", 0.4835, 0.9231, 0.5612], ["P", 0.2786, 0.6269, 0.6884], ["O", 0.2661, 0.1928, 0.5255], ["B", 0.7522, 0.8282, 0.7873], ["B", 0.8866, 0.2146, 0.5439], ["O", 0.046, 0.9584, 0.5547], ["B", 0.4326, 0.2875, 0.8777], ["P", 0.4967, 0.8398, 0.3557], ["O", 0.5582, 0.5667, 0.4743], ["B", 0.1557, 0.9695, 0.5365], ["O", 0.7758, 0.4948, 0.8271], ["O", 0.395, 0.7774, 0.2952], ["B", 0.2493, 0.2996, 0.5548], ["O", 0.0201, 0.756, 0.2136], ["O", 0.1892, 0.9855, 0.4304], ["O", 0.4471, 0.3599, 0.9642], ["O", 0.0506, 0.4365, 0.4103], ["B", 0.0001, 0.8878, 0.6295], ["B", 0.1941, 0.6179, 0.9021], ["O", 0.2267, 0.9609, 0.6227], ["O", 0.2487, 0.5141, 0.9379], ["O", 0.7249, 0.8653, 0.0365], ["O", 0.3576, 0.0834, 0.3929], ["B", 0.1043, 0.9239, 0.9214], ["B", 0.0721, 0.1346, 0.8791], ["O", 0.8512, 0.9973, 0.962], ["O", 0.7414, 0.8209, 0.6771], ["O", 0.4568, 0.2195, 0.4922], ["O", 0.2394, 0.6126, 0.5758], ["O", 0.5338, 0.5269, 0.2823], ["O", 0.9449, 0.2775, 0.0106], ["O", 0.6142, 0.7144, 0.5786], ["B", 0.5266, 0.3553, 0.0402], ["P", 0.2835, 0.8239, 0.2474], ["O", 0.1119, 0.2095, 0.9492], ["O", 0.1463, 0.3418, 0.5626], ["O", 0.0824, 0.6069, 0.3282], ["O", 0.5521, 0.4511, 0.0965], ["O", 0.6938, 0.396, 0.2463], ["O", 0.5432, 0.3745, 0.6103], ["P", 0.9526, 0.7193, 0.4996], ["O", 0.5488, 0.488, 0.7812], ["B", 0.3597, 0.1617, 0.4704], ["B", 0.6508, 0.8156, 0.612], ["P", 0.8973, 0.7835, 0.1921], ["O", 0.1924, 0.6281, 0.7804], ["P", 0.6241, 0.4818, 0.1994], ["O", 0.3452, 0.7403, 0.7044], ["O", 0.8562, 0.1716, 0.6456], ["B", 0.23, 0.8004, 0.0201], ["O", 0.3382, 0.3685, 0.5696], ["O", 0.3715, 0.5389, 0.7203], ["O", 0.2861, 0.8002, 0.1246], ["O", 0.1919, 0.7695, 0.3082], ["O", 0.9941, 0.7763, 0.6095], ["O", 0.9106, 0.8731, 0.096], ["O", 0.5454, 0.928, 0.2927], ["O", 0.882, 0.4617, 0.989], ["O", 0.8252, 0.8191, 0.2804], ["B", 0.0558, 0.2989, 0.9919], ["B", 0.8628, 0.3532, 0.0065], ["B", 0.0742, 0.7243, 0.3157], ["B", 0.9482, 0.8575, 0.8163], ["O", 0.2905, 0.9502, 0.2696], ["O", 0.0038, 0.1754, 0.7895], ["O", 0.8628, 0.1558, 0.2471], ["B", 0.4159, 0.7515, 0.7932], ["B", 0.1436, 0.489, 0.9696], ["O", 0.0329, 0.8443, 0.8884], ["B", 0.5249, 0.5023, 0.3913], ["O", 0.9483, 0.3089, 0.5413], ["O", 0.581, 0.2572, 0.0579], ["B", 0.0487, 0.5518, 0.4165], ["O", 0.7539, 0.3232, 0.0078], ["O", 0.7187, 0.1297, 0.0134], ["O", 0.3074, 0.0622, 0.7637], ["B", 0.8043, 0.5221, 0.9325], ["P", 0.8843, 0.2042, 0.7659], ["O", 0.8333, 0.7185, 0.4895], ["B", 0.6431, 0.8685, 0.9593], ["O", 0.8509, 0.8078, 0.8383], ["O", 0.591, 0.9084, 0.5892], ["P", 0.4579, 0.3431, 0.5296], ["O", 0.0238, 0.7762, 0.4099], ["O", 0.0854, 0.582, 0.9433], ["O", 0.5707, 0.7405, 0.387], ["O", 0.1059, 0.3927, 0.0149], ["B", 0.8267, 0.9106, 0.0332], ["O", 0.7491, 0.6038, 0.984], ["O", 0.0747, 0.2311, 0.3956], ["O", 0.2387, 0.716, 0.9537], ["B", 0.5839, 0.6757, 0.4801], ["O", 0.5379, 0.8877, 0.989], ["O", 0.0002, 0.5972, 0.5076], ["B", 0.7935, 0.0893, 0.9437], ["B", 0.2774, 0.0072, 0.369], ["O", 0.359, 0.2034, 0.8857], ["O", 0.9613, 0.9258, 0.7264], ["O", 0.4798, 0.6652, 0.8255], ["P", 0.0564, 0.3249, 0.4681], ["O", 0.8557, 0.6786, 0.1263], ["O", 0.8672, 0.3284, 0.7816], ["O", 0.1847, 0.901, 0.9956], ["O", 0.6768, 0.3431, 0.7477], ["B", 0.6863, 0.2365, 0.0296]]}, "structure_after_r2scan": {"lattice_angstrom": [[11.526, -0.18, -0.535], [-0.18, 12.009, 0.398], [-0.535, 0.398, 11.836]], "sites_fractional": [["O", 0.496, 0.9245, 0.4299], ["O", 0.1658, 0.0703, 0.9884], ["O", 0.484, 0.3033, 0.7198], ["O", 0.6745, 0.6027, 0.0624], ["B", 0.8665, 0.1055, 0.4035], ["O", 0.483, 0.4351, 0.3434], ["B", 0.4598, 0.5564, 0.7129], ["O", 0.4409, 0.0148, 0.8674], ["B", 0.5662, 0.382, 0.6764], ["O", 0.3964, 0.8447, 0.7795], ["O", 0.6734, 0.8564, 0.8346], ["O", 0.7898, 0.1292, 0.8937], ["B", 0.7824, 0.6372, 0.0291], ["O", 0.8633, 0.1113, 0.5148], ["B", 0.3868, 0.0966, 0.7986], ["O", 0.4975, 0.9932, 0.6105], ["B", 0.7773, 0.386, 0.7618], ["B", 0.4528, 0.9025, 0.8642], ["B", 0.3815, 0.0043, 0.619], ["B", 0.5583, 0.9416, 0.5352], ["P", 0.2366, 0.5738, 0.7313], ["O", 0.2335, 0.23, 0.42], ["B", 0.78, 0.8392, 0.7953], ["B", 0.9035, 0.1703, 0.6031], ["O", 0.1024, 0.9755, 0.5922], ["B", 0.4326, 0.2934, 0.8176], ["P", 0.518, 0.8634, 0.3216], ["O", 0.5738, 0.5923, 0.4265], ["B", 0.1848, 0.9745, 0.5178], ["O", 0.7982, 0.4938, 0.7849], ["O", 0.4025, 0.778, 0.3177], ["B", 0.2352, 0.327, 0.4733], ["O", 0.0231, 0.7174, 0.2487], ["O", 0.1578, 0.9999, 0.4045], ["O", 0.4421, 0.3776, 0.893], ["O", 0.9527, 0.4521, 0.5146], ["B", 0.0566, 0.9028, 0.6708], ["B", 0.2023, 0.588, 0.9596], ["O", 0.2997, 0.9517, 0.5486], ["O", 0.2371, 0.5159, 0.0638], ["O", 0.7128, 0.8302, 0.0384], ["O", 0.3211, 0.0934, 0.3231], ["B", 0.1564, 0.9565, 0.9892], ["B", 0.0871, 0.1519, 0.9781], ["O", 0.823, 0.0008, 0.0526], ["O", 0.7908, 0.8052, 0.693], ["O", 0.4375, 0.2404, 0.4013], ["O", 0.1277, 0.5465, 0.665], ["O", 0.5617, 0.5765, 0.2254], ["O", 0.8989, 0.2823, 0.0672], ["O", 0.6752, 0.7162, 0.5463], ["B", 0.4926, 0.3702, 0.0002], ["P", 0.2731, 0.7945, 0.2724], ["O", 0.0911, 0.2296, 0.0538], ["O", 0.1413, 0.3628, 0.5189], ["O", 0.0631, 0.5925, 0.4148], ["O", 0.5122, 0.4674, 0.0564], ["O", 0.6973, 0.4215, 0.189], ["O", 0.5518, 0.3654, 0.5416], ["P", 0.9513, 0.7653, 0.5288], ["O", 0.5516, 0.4963, 0.6949], ["B", 0.329, 0.1874, 0.38], ["B", 0.7371, 0.8174, 0.5798], ["P", 0.8893, 0.7211, 0.2183], ["O", 0.2492, 0.5456, 0.8598], ["P", 0.619, 0.5075, 0.137], ["O", 0.2719, 0.7034, 0.7149], ["O", 0.8693, 0.1307, 0.7088], ["B", 0.2444, 0.7797, 0.0397], ["O", 0.3362, 0.3921, 0.4843], ["O", 0.3463, 0.5152, 0.6905], ["O", 0.2531, 0.745, 0.1572], ["O", 0.2042, 0.7313, 0.3593], ["O", 0.02, 0.7969, 0.6424], ["O", 0.8686, 0.8483, 0.1804], ["O", 0.5251, 0.9322, 0.2174], ["O", 0.852, 0.4611, 0.9837], ["O", 0.8184, 0.6725, 0.3062], ["B", 0.0164, 0.3103, 0.0798], ["B", 0.8187, 0.3563, 0.0172], ["B", 0.0765, 0.7029, 0.3642], ["B", 0.9881, 0.8963, 0.8688], ["O", 0.2512, 0.9215, 0.2588], ["O", 0.0052, 0.1571, 0.8799], ["O", 0.8566, 0.0804, 0.3057], ["B", 0.3845, 0.7361, 0.7509], ["B", 0.1204, 0.4902, 0.0532], ["O", 0.049, 0.9048, 0.9718], ["B", 0.543, 0.5384, 0.3332], ["O", 0.9736, 0.2637, 0.6005], ["O", 0.5294, 0.2681, 0.0496], ["B", 0.989, 0.5622, 0.4925], ["O", 0.7074, 0.3221, 0.9837], ["O", 0.6754, 0.1328, 0.0512], ["O", 0.345, 0.0795, 0.6892], ["B", 0.8188, 0.531, 0.8906], ["P", 0.8833, 0.1844, 0.825], ["O", 0.8425, 0.8326, 0.5056], ["B", 0.6379, 0.8467, 0.9414], ["O", 0.8761, 0.8633, 0.8688], ["O", 0.669, 0.9159, 0.5592], ["P", 0.4572, 0.3592, 0.4489], ["O", 0.032, 0.7881, 0.4341], ["O", 0.0764, 0.5592, 0.9635], ["O", 0.6141, 0.7785, 0.3547], ["O", 0.0599, 0.4086, 0.1131], ["B", 0.7991, 0.8935, 0.0902], ["O", 0.796, 0.6369, 0.9147], ["O", 0.9707, 0.289, 0.3857], ["O", 0.2322, 0.7068, 0.9617], ["B", 0.6265, 0.6956, 0.4445], ["O", 0.5223, 0.8516, 0.9516], ["O", 0.9267, 0.6382, 0.5453], ["B", 0.7638, 0.0881, 0.0056], ["B", 0.2423, 0.007, 0.3316], ["O", 0.3729, 0.1966, 0.8443], ["O", 0.0449, 0.9353, 0.7753], ["O", 0.4745, 0.6649, 0.749], ["P", 0.0064, 0.3404, 0.4917], ["O", 0.8754, 0.6649, 0.1015], ["O", 0.8701, 0.3107, 0.8069], ["O", 0.2517, 0.8939, 0.016], ["O", 0.6846, 0.3427, 0.7056], ["B", 0.6379, 0.2395, 0.0316]]}, "run_times": ["r²SCAN and HSE06 on the channel in our DFT code, 2 runs (3 to 12 atoms): 22 to 28 s each on 16 vCPUs (AMD EPYC, Intel Xeon).", "melt, quench and vibrations of the glass with PET-MAD, 6 runs (124 atoms): 1,064 to 1,942 s each on 4 vCPUs (Intel Xeon).", "r²SCAN relaxation of the glass in our DFT code, 6 runs (124 atoms): 402 to 714 s each on 16 vCPUs (AMD EPYC).", "levels of the glass in our DFT code, once with HSE06 and twice with dielectric-dependent PBE0, 6 runs (124 atoms): 261 to 465 s each on 16 vCPUs (AMD EPYC, Intel Xeon).", "melt and quench of the film with PET-MAD, 16 runs (147 atoms): 931 to 3,254 s each on 4 vCPUs (AMD EPYC, Intel Xeon).", "relaxation of the sheet on the film with PET-MAD and D3, 16 runs (183 atoms): 341 to 824 s each on 4 vCPUs (AMD EPYC, Intel Xeon).", "r²SCAN+rVV10 relaxation of the stack in our DFT code, 16 runs (183 atoms): 63 to 159 s each on 16 vCPUs (AMD EPYC)."]}